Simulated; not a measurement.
{"step": "HfCp(NH)* → HfCpN* + H*", "abbreviations": {"Cp": "cyclopentadienyl, C5H5"}, "face": "HfN(100)", "about": "Part of a network of reactions for the thermal atomic layer deposition of HfN on itself. The slab was cut from the crystal at rev-vdW-DF2's lattice (a = 4.529 Å), and is 6.9 Å thick, with its lowest 50% of atoms held and Hf and N outermost. In rev-vdW-DF2 it had the lowest surface energy of 6 endings with the film's own formula, of 6 low-index faces that aren't polar, each in its smallest cell. In rev-vdW-DF2's tests of this slab with Cl, CO and an adatom, a finer k-mesh than the energies' moved an energy of adsorption by up to 0.02 eV (1.1%), a wider cell (where the site was the same) by 0.01 eV (0.6%), and more held layers by 0.07 eV (3.0%), where the percentages are of those energies' mean size. Its low work function can bring the program's warning of density in the vacuum, but 7.5 Å more vacuum moved the energies of NH₃, NH₂ and Br by at most 0.001 eV (0.1% of their binding). Vibrations are taken on a rigid slab, so by the reduced mass the stretch of a bond to one of its N, other than H's, can be a quarter or more too low.", "method": "Plane-wave PAW DFT in our DFT code. rev-vdW-DF2 made the structures and vibrations, from starts that learned potentials proposed, and r²SCAN+rVV10, optB88-vdW and RPBE are single points on those structures. optB88-vdW is close kin to rev-vdW-DF2, so their agreement shows little, and RPBE has no dispersion, so it binds large fragments too weakly. A star marks what is adsorbed. Each fragment is alone in its cell on a clean face, where a film that grows is crowded and rough. Energies are electronic, with no zero-point energy unless they say so. The slab is Hf40N40, with its lowest 40 atoms held, in a cell of 1.03 nm² by 25 Å, with a dipole correction. Its k-mesh is 2×2 shifted for structures and 3×3 for energies, which are extrapolated from a Gaussian smearing of 0.2 eV. Each energy had a search for lower electronic states. rev-vdW-DF2's also tested for a magnet, and the other methods have spin only where it found one. Wavenumbers are with the slab held still, so by the reduced mass the stretch of a bond to one of its atoms is too low, by up to about half where that atom is much the lighter. Reactants and products are each at their lowest found, and apart, from runs that aren't among those timed here. Atoms count as bonded within 1.22 times the sum of their covalent radii plus 0.1 Å, and hollows of different stacking aren't told apart.", "search": "The learned potential PET-MAD began 18 scans and 40 guesses with the bonds half made, and refined the lowest, which it also tried at 24 other places. Another learned potential climbed from 32 copies of the lowest tops. DFT tried 1 of the lowest paths, and a lower one may exist. Moves between sites and conformers are taken to be faster than the step. One calculator jumped between all these structures, which is the likely cause of any warning on its trajectory's energy.", "known_errors": ["Against 15 barriers of small molecules on Ru, Rh, Ir and NiAl, derived from measurements (three are those of functionals that match molecular beams, one of them RPBE), the mean absolute error was 0.41 eV (46% of the mean size) in rev-vdW-DF2, 0.50 (55%) in r²SCAN+rVV10, 0.35 (39%) in optB88-vdW and 0.16 (18%) in RPBE. On average rev-vdW-DF2 put the 7 from the gas 0.56 eV (77%) too low, the 5 splittings on the surface 0.29 eV (31%) too low and the 3 recombinations 0.28 eV (22%) too high. In rev-vdW-DF2, 29 differences between them of over 0.2 eV (0.87 on average) were 58% off, and 86% had the right sign. So rev-vdW-DF2 missed our pass mark (0.2 eV and 25%, with differences under 50% off and 85% right in sign). RPBE met it. Trends between faces are barely tested. No measured case had a halogen, a precursor or a large ligand, or was on Mo or a silicide.", "In all 26 whole reactions that were checked against tabulated enthalpies (of metal halides, carbonyls and RuO₄), all four methods put the way from the gaseous precursor to the film too far uphill, by a mean 1.6 to 1.9 eV a molecule (47% to 57% of the mean size). Their spread doesn't show this error, and how it's shared among the steps is unknown.", "A random 162 steps were searched again on PET-MAD alone, about three times as hard and from another seed. In rev-vdW-DF2 its top was over 0.1 eV lower (about 14% of a typical barrier) in 24, and that much higher in 11. Only 10 of the lower ones were converged saddles that lead to the products, and those were at most 0.5 eV lower.", "As a test of the program alone, VASP made r²SCAN+rVV10 single points on the same structures for 1099 steps of smaller fragments without spin. Its barriers differed from our DFT code's by a mean 0.004 eV (0.6% of their mean size), and by at most 0.03."], "outcome": "The top is a saddle that was converged on DFT's forces, with a negative curvature along its mode. DFT relaxations from its two sides gave the structures before and after it. Those could stop at 0.05 eV/Å, so either may be a shelf and no true minimum.", "top_above_the_reactants_eV": {"rev-vdW-DF2": 1.02, "r²SCAN+rVV10": 1.03, "optB88-vdW": 1.04, "RPBE": 1.07, "range": "0.05 eV, 5% of their mean size (0.02 eV without RPBE)"}, "reaction_energy_eV": {"rev-vdW-DF2": 0.54, "r²SCAN+rVV10": 0.34, "optB88-vdW": 0.4, "RPBE": 0.43, "range": "0.20 eV, 47% of their mean size (0.20 eV without RPBE)", "signs": "agree"}, "rates": {"about": "By transition-state theory, at kT/h over the highest in free energy of the top and the two sides, with no tunnelling, diffusion or count of equivalent paths. Where two fragments meet, a constant is per site, and is to be multiplied by both coverages. The adsorbate's atoms vibrate harmonically on a rigid slab, with imaginary modes and those under 50 cm⁻¹ raised to that, which understates the entropy of what is loosely bound.", "°C": [200, 300, 400], "forward": {"rev-vdW-DF2_zero_point_change_to_the_top_eV": -0.11, "rev-vdW-DF2_prefactor_over_the_top_at_300_°C_per_s": "3.4e+12", "log10_rate_constant_per_s": {"rev-vdW-DF2": [2.8, 4.5, 5.7], "r²SCAN+rVV10": [2.7, 4.4, 5.6], "optB88-vdW": [2.5, 4.3, 5.5], "RPBE": [2.3, 4.1, 5.3], "range": [0.5, 0.4, 0.4], "range_without_RPBE": [0.3, 0.2, 0.2]}}, "backward": {"rev-vdW-DF2_zero_point_change_to_the_top_eV": 0.0, "rev-vdW-DF2_prefactor_over_the_top_at_300_°C_per_s": "4.0e+12", "log10_rate_constant_per_s": {"rev-vdW-DF2": [7.5, 8.4, 9.0], "r²SCAN+rVV10": [5.3, 6.6, 7.5], "optB88-vdW": [5.7, 6.9, 7.7], "RPBE": [5.7, 6.9, 7.8], "range": [2.2, 1.8, 1.5], "range_without_RPBE": [2.2, 1.8, 1.5]}}}, "in_rev-vdW-DF2": {"apart": {"HfCp(NH)*": "Hf to 4 Hf and 1 N; C to 1 Hf; N to 1 Hf", "HfCpN*": "Hf to 4 Hf and 1 N; C to 1 Hf; N to 1 Hf", "H*": "H to 1 Hf"}, "along_the_path": {"before": {"eV_against_the_top_on_the_structures_mesh": -1.03, "parting_N12–H13_Å": 1.02, "bonded": "Hf to 4 Hf and 1 N; C to 1 Hf; N to 1 Hf"}, "top": {"eV_against_the_top_on_the_structures_mesh": 0.0, "parting_N12–H13_Å": 1.46, "bonded": "Hf to 4 Hf and 1 N; C to 1 Hf; N to 1 Hf"}, "after": {"eV_against_the_top_on_the_structures_mesh": -1.38, "parting_N12–H13_Å": 2.9, "bonded": "Hf to 4 Hf and 1 N; N to 1 Hf; H to 1 Hf"}}, "at_the_top": {"bonds_to_the_slab_Å": {"Hf1–N(s)": [2.17], "Hf1–Hf(s)": [3.07, 3.15, 3.26, 3.26], "C4–Hf(s)": [2.82], "N12–Hf(s)": [2.05]}, "own_bonds_Å": {"Hf1–C2": 2.6, "Hf1–C4": 2.63, "C2–C4": 1.43, "Hf1–C6": 2.58, "C4–C6": 1.43, "Hf1–C8": 2.52, "C6–C8": 1.41, "Hf1–C10": 2.53, "C2–C10": 1.41, "C8–C10": 1.43, "Hf1–N12": 1.94, "Hf1–H13": 1.92}, "bader_charge_e": -0.63, "bader_charges_e": {"Hf1": 1.53, "C2": -0.14, "C4": -0.27, "C6": -0.14, "C8": -0.15, "C10": -0.16, "N12": -1.33}, "work_function_eV": {"clean": 2.87, "with_it": 3.36}, "d_band_centre_of_the_bonded_atoms_when_clean_eV": 1.44, "largest_move_of_a_slab_atom_Å": 0.31, "wavenumbers_cm-1": "1262i 52 73 81 88 111 133 217 226 258 275 536 595 598 708 740 760 771 783 821 827 858 863 989 992 1039 1052 1107 1235 1338 1350 1407 1419 1568 3013 3125 3133 3142 3147", "structure_Å": "Hf1 0.00 0.00 2.14; C2 -2.34 -0.30 3.24; H3 -3.00 -1.10 2.94; C4 -2.34 1.03 2.72; H5 -3.15 1.47 2.11; C6 -1.35 1.79 3.42; H7 -1.13 2.84 3.27; C8 -0.75 0.93 4.37; H9 0.06 1.20 5.05; C10 -1.35 -0.36 4.25; H11 -1.09 -1.24 4.84; N12 1.83 -0.64 2.14; H13 1.73 0.80 1.96; Hf(s) 2.05 -1.10 0.15; Hf(s) -1.09 -2.13 -0.07; Hf(s) 0.99 2.05 -0.03; Hf(s) -2.14 1.01 -0.10; N(s) -0.07 -0.03 -0.02"}}, "run_times": ["a search for a fragment's poses with the learned potential PET-MAD (93 atoms): 1,112 s on 16 vCPUs (Intel Xeon).", "a search for a step's saddles with the learned potential PET-MAD (93 atoms): 844 s on 16 vCPUs (Intel Xeon).", "rev-vdW-DF2 search for a saddle and its ends in our DFT code, with the learned potential PET-MAD choosing the steps (93 atoms): 780 s on 16 vCPUs (Intel Xeon).", "rev-vdW-DF2 relaxation of a slab in our DFT code (80 atoms): 41 s on 16 vCPUs (AMD EPYC).", "rev-vdW-DF2 single point on a slab in our DFT code, with a search for lower electronic states, 3 runs (80 to 93 atoms): 50 to 652 s each on 16 vCPUs (AMD EPYC, Intel Xeon).", "r²SCAN+rVV10 single point on a slab in our DFT code, with a search for lower electronic states, 2 runs (80 to 93 atoms): 185 to 317 s each on 16 vCPUs (AMD EPYC, Intel Xeon).", "optB88-vdW single point on a slab in our DFT code, with a search for lower electronic states, 2 runs (80 to 93 atoms): 68 to 74 s each on 16 vCPUs (AMD EPYC).", "RPBE single point on a slab in our DFT code, with a search for lower electronic states, 2 runs (80 to 93 atoms): 60 to 144 s each on 16 vCPUs (AMD EPYC).", "searches for saddles and their ends with a learned potential, and not DFT (93 atoms): 15 s on one shared H100.", "rev-vdW-DF2 force constants of an adsorbate by finite differences in our DFT code, 3 runs (93 atoms): 638 to 1,624 s each on 16 vCPUs (AMD EPYC, Intel Xeon)."]}